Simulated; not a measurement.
{"formula": "LaGaF6", "space_group": "Fm-3m", "property": "spin–orbit splittings at the band edges", "method": {"name": "r²SCAN with spin–orbit coupling", "program": "dft", "known_error": "In our tests on 11 semiconductors with no atom heavier than tellurium, r²SCAN's split-off energies were typically 5% under the measured ones (in Carrier and Wei, arXiv:cond-mat/0403409), while its gaps are usually too narrow, and its spin splittings have had only one test against measurement (Sakano et al., arXiv:1205.3005)."}, "notes": ["The bands, and so the gap, were made self-consistent with spin–orbit coupling, with no atom moved.", "The crystal has an inversion, which with time reversal keeps every level twofold, so no band's spins are split.", "The remaining notes are on the crystal's structure and ground state.", "The gap of a halide in r²SCAN is typically 25 to 35% too narrow, by our tests."], "values": {"r²SCAN_gap_without_the_coupling_eV": 7.38, "r²SCAN_gap_with_the_coupling_eV": 7.34, "valence_top_at": "Γ", "conduction_bottom_at": "Γ", "valence_split_off_energy_eV": 0.032, "valence_spin_splitting_meV": 0, "valence_spin_splitting_coefficient_α_eV_Å": 0, "conduction_spin_splitting_meV": 0, "conduction_spin_splitting_coefficient_α_eV_Å": 0}, "structure": {"cell": {"a": 8.439}, "sites": [["La", "4a", 0, 0, 0], ["Ga", "4b", 0.5, 0.5, 0.5], ["F", "24e", 0.2761, 0, 0]], "relaxed_in": "r²SCAN", "starting_structure": "a calculated one from the Alexandria database"}, "ground_state": {"method": "r²SCAN", "program": "dft", "energy_above_hull_meV_per_atom": 82, "magnetic_order": "none"}, "notes_on_the_results": {"notes": ["Without the coupling, the valence edge at Γ is a threefold level. With it, the edge there is fourfold, counting spins, and a twofold level lies 32 meV lower, which is the split-off energy.", "Without the coupling, the conduction edge isn't a threefold level that lies clear of the other bands, so it gets no split-off energy."]}, "run_times": {"this_property": ["r²SCAN+SOC single point with band energies (8 atoms, 4×4×4 k-mesh, with a search for the band edges over many further k-points): 6 s on 16 vCPUs (AMD EPYC)."]}}